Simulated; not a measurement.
{"material": "amorphous Ge₀.₈Si₀.₂O₂ on GaN", "family": "amorphous insulators on GaN and silicon carbide", "design": {"channel": "GaN", "host": "Ge", "guest": "Si", "share": 0.2, "nitrogen": 0}, "what": "one cell of amorphous Ge₀.₈Si₀.₂O₂", "formula": "Ge32O80Si8", "method": "Quenched from the melt with the learned potential PET-MAD, which also gave the vibrations, and relaxed with its cell in r²SCAN (our DFT code). The gap with vibrations is from one snapshot, so its difference from the gap at rest is noisy. A gap is at Γ. It passes over one filled level for every 20 anions, and up to as many empty ones that are spread over fewer than ten atoms. The optical permittivity is from r²SCAN in VASP.", "check_against_measurements": {"summary": "Barriers for holes were compared with 18 photoemission values from three groups, mostly of simple oxides on GaN. A change of insulator within one group's values was 0.63 eV off, against 1.03 eV for predicting no change, but among the metal oxides alone it was hardly better than predicting no change. Barriers for electrons failed the same check (1.6 eV off, no better than no change), and oxynitrides, the interface's own dipole and the other properties are unchecked.", "properties": {"barrier for holes": {"bar": "missed, with an error in a change of 0.63 eV, where 0.5 was allowed and predicting no change gives 1.03", "least_change_taken_as_resolved": "0.65 eV"}}, "failed": {"barrier for electrons": "an error in a change of 1.63 eV, against a bar of 0.50 and 1.60 for predicting no change"}}, "known_limit": "Against 12 measured cases on GaN and SiC, ten of this method's conduction edges were within about 0.8 eV, as often high as low. MgO's was about 3 eV too low, and that of an oxide of Al and Ti 1.5 eV too high. So a change in the barrier for electrons between insulators was no better than predicting none.", "caveats": ["By our own rule, a cell is partly crystallised if its cations' strongest Bragg peak is over half a perfect crystal's. Glassy ones have 0.15 to 0.4 of it, and some lie between.", "The hybrid's gaps of these glasses can miss those of real films by about 2 eV either way. Silica's is 9.9 eV against a measured 8.9 (Afanas'ev and Stesmans, 2000), and MgO's barriers on GaN are 2.3 eV for holes and 0.1 for electrons, against a measured 1.2 and 2.8 (Supardan and colleagues, 2019)."], "quench_ps": 14.7, "partly_crystallised": false, "density_g_cm3": 3.295, "optical_permittivity_zz": 2.432, "gap_ev": {"r2scan": 4.413, "hse06": 5.621, "dielectric_dependent_pbe0": 8.13, "dielectric_dependent_pbe0_with_vibrations": 7.788}, "cations": {"Ge": {"anions_around": 4.031, "median_bond_angstrom": 1.745}, "Si": {"anions_around": 4.0, "median_bond_angstrom": 1.627}}, "largest_force_left_ev_angstrom": 0.025, "structure_from_learned_potential": {"lattice_angstrom": [[12.517, 0.0, 0.0], [0.0, 12.517, 0.0], [0.0, 0.0, 12.517]], "sites_fractional": [["O", 0.4733, 0.7933, 0.3939], ["O", 0.2791, 0.5791, 0.5077], ["O", 0.0096, 0.5774, 0.4319], ["O", 0.6285, 0.7387, 0.6284], ["O", 0.4683, 0.0343, 0.5603], ["Ge", 0.7649, 0.7668, 0.6114], ["Ge", 0.3165, 0.5856, 0.6415], ["O", 0.8263, 0.5967, 0.3116], ["O", 0.6562, 0.1467, 0.5504], ["O", 0.7869, 0.9063, 0.0477], ["O", 0.0843, 0.8411, 0.3837], ["O", 0.1402, 0.8745, 0.1745], ["Ge", 0.894, 0.6354, 0.7995], ["O", 0.8351, 0.4707, 0.0787], ["Ge", 0.0738, 0.0557, 0.9272], ["O", 0.9998, 0.4751, 0.2291], ["Ge", 0.5622, 0.0987, 0.6403], ["O", 0.4888, 0.1863, 0.7194], ["O", 0.1585, 0.7423, 0.9896], ["Ge", 0.439, 0.0798, 0.1844], ["Ge", 0.2734, 0.1626, 0.0127], ["O", 0.0511, 0.1967, 0.5573], ["Ge", 0.8199, 0.0034, 0.9548], ["Ge", 0.2699, 0.4615, 0.4327], ["Ge", 0.2796, 0.3644, 0.7678], ["O", 0.1766, 0.4033, 0.8534], ["O", 0.3466, 0.8617, 0.0517], ["O", 0.5922, 0.3918, 0.2774], ["Ge", 0.8449, 0.4004, 0.7563], ["O", 0.9295, 0.2994, 0.7147], ["O", 0.6437, 0.0271, 0.7276], ["O", 0.0197, 0.587, 0.0283], ["O", 0.0732, 0.0582, 0.7877], ["Si", 0.8482, 0.8046, 0.0964], ["O", 0.2771, 0.7923, 0.3046], ["Ge", 0.1045, 0.8362, 0.5199], ["O", 0.6933, 0.2027, 0.3474], ["O", 0.8229, 0.7297, 0.7314], ["O", 0.5383, 0.0619, 0.0854], ["O", 0.5165, 0.7819, 0.1866], ["Ge", 0.3291, 0.0424, 0.5532], ["Ge", 0.5468, 0.5924, 0.9236], ["Ge", 0.1447, 0.7394, 0.6942], ["Ge", 0.7758, 0.7122, 0.254], ["O", 0.5109, 0.6005, 0.3056], ["Si", 0.6199, 0.1504, 0.0323], ["O", 0.0413, 0.3672, 0.0335], ["O", 0.432, 0.6619, 0.6559], ["O", 0.3574, 0.1197, 0.908], ["O", 0.7646, 0.7022, 0.1118], ["Ge", 0.9736, 0.4741, 0.0935], ["O", 0.6637, 0.7466, 0.327], ["Ge", 0.8711, 0.596, 0.4444], ["Ge", 0.4754, 0.4673, 0.2848], ["Si", 0.5585, 0.6362, 0.6669], ["O", 0.783, 0.9036, 0.6003], ["O", 0.1888, 0.3672, 0.4956], ["O", 0.8706, 0.8162, 0.2269], ["O", 0.15, 0.8516, 0.778], ["O", 0.8058, 0.3983, 0.8896], ["Ge", 0.4355, 0.7563, 0.0772], ["Ge", 0.7792, 0.9973, 0.703], ["O", 0.8358, 0.2451, 0.5028], ["Si", 0.7093, 0.2341, 0.4721], ["O", 0.8271, 0.7177, 0.4969], ["O", 0.4784, 0.1928, 0.2582], ["O", 0.5889, 0.5397, 0.5843], ["O", 0.7228, 0.0998, 0.9733], ["O", 0.5848, 0.6016, 0.7897], ["O", 0.2776, 0.2998, 0.0411], ["Si", 0.0379, 0.7003, 0.974], ["O", 0.0295, 0.7469, 0.6086], ["O", 0.871, 0.0937, 0.6662], ["O", 0.1382, 0.1706, 0.9736], ["Ge", 0.6044, 0.2553, 0.2523], ["Ge", 0.4524, 0.2073, 0.8524], ["O", 0.6468, 0.5165, 0.9862], ["O", 0.5588, 0.2188, 0.9401], ["Ge", 0.3542, 0.5253, 0.0676], ["O", 0.2139, 0.6251, 0.7304], ["O", 0.1713, 0.9671, 0.9733], ["O", 0.8192, 0.6084, 0.9134], ["O", 0.9167, 0.5182, 0.7286], ["O", 0.1002, 0.6826, 0.2465], ["Ge", 0.9216, 0.2086, 0.608], ["Ge", 0.1744, 0.3823, 0.9921], ["O", 0.8219, 0.9489, 0.8268], ["Si", 0.5379, 0.7269, 0.3024], ["Ge", 0.1822, 0.2466, 0.5642], ["Ge", 0.0757, 0.56, 0.3082], ["Ge", 0.2058, 0.8584, 0.0511], ["O", 0.8141, 0.4944, 0.5192], ["O", 0.2233, 0.7872, 0.5805], ["O", 0.2197, 0.5015, 0.0496], ["O", 0.3516, 0.6542, 0.1189], ["Ge", 0.3713, 0.881, 0.3577], ["O", 0.9476, 0.0529, 0.9839], ["O", 0.2234, 0.2584, 0.6967], ["Ge", 0.6917, 0.4489, 0.5688], ["O", 0.3108, 0.095, 0.1289], ["O", 0.4149, 0.4436, 0.1619], ["O", 0.2, 0.4996, 0.3189], ["O", 0.3895, 0.33, 0.8452], ["O", 0.4257, 0.5254, 0.946], ["Ge", 0.1468, 0.9727, 0.7058], ["O", 0.3961, 0.4194, 0.3903], ["O", 0.3374, 0.4531, 0.6779], ["O", 0.429, 0.974, 0.2719], ["O", 0.2769, 0.018, 0.6806], ["Si", 0.1501, 0.7975, 0.279], ["O", 0.299, 0.9467, 0.4562], ["O", 0.6467, 0.3469, 0.4886], ["Si", 0.774, 0.4988, 0.9674], ["O", 0.5221, 0.723, 0.9716], ["O", 0.2733, 0.1602, 0.5022], ["O", 0.7213, 0.392, 0.6921], ["O", 0.0171, 0.6886, 0.8432], ["O", 0.0838, 0.9627, 0.5794], ["O", 0.6594, 0.2313, 0.1263], ["O", 0.9531, 0.7855, 0.0232]]}, "structure_after_r2scan": {"lattice_angstrom": [[12.085, -0.069, 0.416], [-0.069, 13.024, 0.065], [0.416, 0.065, 12.274]], "sites_fractional": [["O", 0.4605, 0.7924, 0.3977], ["O", 0.2733, 0.5771, 0.5087], ["O", 0.0193, 0.577, 0.436], ["O", 0.6299, 0.7394, 0.6246], ["O", 0.4719, 0.03, 0.5504], ["Ge", 0.7715, 0.7692, 0.6161], ["Ge", 0.3132, 0.5857, 0.6419], ["O", 0.8394, 0.6076, 0.3112], ["O", 0.663, 0.1454, 0.5369], ["O", 0.7668, 0.8952, 0.0395], ["O", 0.0716, 0.8308, 0.3883], ["O", 0.1282, 0.8666, 0.17], ["Ge", 0.8912, 0.6338, 0.7943], ["O", 0.8241, 0.4737, 0.0877], ["Ge", 0.0783, 0.0442, 0.9387], ["O", 0.0024, 0.4791, 0.233], ["Ge", 0.5644, 0.0928, 0.6304], ["O", 0.4879, 0.1788, 0.7111], ["O", 0.1603, 0.7407, 0.9818], ["Ge", 0.4423, 0.0877, 0.1912], ["Ge", 0.2699, 0.1655, 0.0258], ["O", 0.06, 0.1917, 0.5624], ["Ge", 0.8183, 0.9947, 0.9546], ["Ge", 0.2697, 0.4625, 0.4359], ["Ge", 0.2896, 0.3657, 0.7669], ["O", 0.1836, 0.405, 0.8597], ["O", 0.3509, 0.8514, 0.0494], ["O", 0.6004, 0.3958, 0.2689], ["Ge", 0.8419, 0.4063, 0.7528], ["O", 0.9267, 0.307, 0.7076], ["O", 0.6404, 0.0187, 0.717], ["O", 0.0147, 0.5912, 0.0304], ["O", 0.0684, 0.0524, 0.7976], ["Si", 0.8366, 0.8036, 0.09], ["O", 0.2753, 0.8043, 0.2963], ["Ge", 0.0942, 0.8301, 0.526], ["O", 0.7075, 0.2206, 0.3367], ["O", 0.8111, 0.7276, 0.7425], ["O", 0.5406, 0.0752, 0.0807], ["O", 0.5166, 0.7765, 0.1892], ["Ge", 0.329, 0.0452, 0.5461], ["Ge", 0.5444, 0.5888, 0.9205], ["Ge", 0.1358, 0.7379, 0.7037], ["Ge", 0.7775, 0.7149, 0.2598], ["O", 0.5084, 0.601, 0.3083], ["Si", 0.6284, 0.1584, 0.0228], ["O", 0.03, 0.3731, 0.0361], ["O", 0.4302, 0.6617, 0.6553], ["O", 0.3595, 0.1296, 0.9146], ["O", 0.7581, 0.7004, 0.1177], ["Ge", 0.9669, 0.4799, 0.0989], ["O", 0.659, 0.7426, 0.3395], ["Ge", 0.8765, 0.597, 0.4465], ["Ge", 0.4821, 0.4713, 0.2831], ["Si", 0.5599, 0.6366, 0.6618], ["O", 0.7997, 0.8998, 0.6003], ["O", 0.1871, 0.3663, 0.4992], ["O", 0.8651, 0.8215, 0.2191], ["O", 0.1419, 0.8506, 0.7816], ["O", 0.8081, 0.4027, 0.8926], ["Ge", 0.4362, 0.7494, 0.0812], ["Ge", 0.7835, 0.9962, 0.6982], ["O", 0.8445, 0.2536, 0.4972], ["Si", 0.7158, 0.2408, 0.466], ["O", 0.8361, 0.7151, 0.4999], ["O", 0.4851, 0.1943, 0.2663], ["O", 0.5912, 0.5443, 0.5759], ["O", 0.7357, 0.1014, 0.9683], ["O", 0.588, 0.5975, 0.7832], ["O", 0.2696, 0.2982, 0.048], ["Si", 0.036, 0.6986, 0.9695], ["O", 0.018, 0.7419, 0.6207], ["O", 0.8647, 0.1028, 0.6638], ["O", 0.1312, 0.1561, 0.9935], ["Ge", 0.6116, 0.2637, 0.2463], ["Ge", 0.4594, 0.2104, 0.8474], ["O", 0.6364, 0.5118, 0.9886], ["O", 0.5744, 0.2196, 0.9237], ["Ge", 0.3484, 0.5278, 0.076], ["O", 0.2086, 0.6281, 0.7351], ["O", 0.1844, 0.9612, 0.9692], ["O", 0.8184, 0.6037, 0.9171], ["O", 0.913, 0.5232, 0.7175], ["O", 0.1081, 0.6807, 0.245], ["Ge", 0.9223, 0.214, 0.6053], ["Ge", 0.1719, 0.3831, 0.0005], ["O", 0.8267, 0.9497, 0.8216], ["Si", 0.5321, 0.7242, 0.3081], ["Ge", 0.1918, 0.2482, 0.5663], ["Ge", 0.0852, 0.5602, 0.3051], ["Ge", 0.2061, 0.8519, 0.0451], ["O", 0.8157, 0.4899, 0.51], ["O", 0.2176, 0.7857, 0.5796], ["O", 0.211, 0.4945, 0.0677], ["O", 0.3449, 0.6515, 0.1276], ["Ge", 0.3699, 0.8855, 0.3545], ["O", 0.9477, 0.0235, 0.0021], ["O", 0.2324, 0.2627, 0.699], ["Ge", 0.6877, 0.4474, 0.5685], ["O", 0.3094, 0.1047, 0.1446], ["O", 0.4215, 0.45, 0.1607], ["O", 0.211, 0.4992, 0.3157], ["O", 0.4043, 0.3322, 0.8371], ["O", 0.4142, 0.5294, 0.9433], ["Ge", 0.1368, 0.9669, 0.7079], ["O", 0.4025, 0.4206, 0.3958], ["O", 0.3417, 0.4583, 0.6742], ["O", 0.4411, 0.9758, 0.2689], ["O", 0.2684, 0.02, 0.6763], ["Si", 0.1443, 0.7959, 0.2777], ["O", 0.2904, 0.9547, 0.4511], ["O", 0.6444, 0.3438, 0.4951], ["Si", 0.7694, 0.4972, 0.9727], ["O", 0.5278, 0.714, 0.9714], ["O", 0.2872, 0.1656, 0.4997], ["O", 0.7129, 0.3995, 0.6973], ["O", 0.0201, 0.6828, 0.8358], ["O", 0.069, 0.952, 0.5857], ["O", 0.665, 0.2406, 0.1131], ["O", 0.9463, 0.7839, 0.01]]}, "run_times": ["r²SCAN and HSE06 on the channel's crystal in our DFT code (4 atoms): 11 s on 16 vCPUs (Intel Xeon).", "melt, quench and vibrations of the glass with PET-MAD, 6 runs (120 atoms): 2,340 to 3,196 s each on 4 vCPUs (AMD EPYC).", "r²SCAN relaxation of the glass in our DFT code, 6 runs (120 atoms): 107 to 389 s each on 16 vCPUs (AMD EPYC, Intel Xeon).", "levels of the glass in our DFT code, once with HSE06 and twice with dielectric-dependent PBE0, 6 runs (120 atoms): 426 to 855 s each on 16 vCPUs (AMD EPYC, Intel Xeon).", "melt and quench of the insulator on the channel with PET-MAD, 10 runs (297 atoms): 1,102 to 2,751 s each on 16 vCPUs (AMD EPYC).", "r²SCAN relaxation of the stack in our DFT code, 10 runs (387 atoms): 268 to 694 s each on 16 vCPUs (AMD EPYC, Intel Xeon)."]}